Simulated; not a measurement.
{"formula": "Ba4MnRuO8", "space_group": "Cmmm", "property": "Raman spectrum", "method": {"name": "harmonic modes at Γ, from force constants by displacements in r²SCAN+U", "program": "The DFT code, with our own scripts for the modes and their symmetries", "known_error": "In our tests on 11 magnets with a gap, ten of them with a U, half of 62 measured Raman lines were met within 1.2%, and nine in ten within 3.8%."}, "notes": ["Only a few kinds of bond are examined in naming a mode's motion, so it may also stretch others.", "Scattering by magnons is left out.", "Wavevectors q are in the reciprocal axes of the conventional cell.", "The remaining notes are on the crystal's structure and ground state.", "r²SCAN+U can choose the wrong magnetic order, or give one to a crystal that really has none."], "caution": "Some of these results are doubtful; see the notes after them.", "structure": {"cell": {"a": 5.75, "b": 13.087, "c": 5.748}, "sites": [["Ba", "4i", 0, 0.3557, 0], ["Ba", "4j", 0, 0.1425, 0.5], ["Mn", "2a", 0, 0, 0], ["Ru", "2c", 0.5, 0, 0.5], ["O", "4i", 0, 0.1476, 0], ["O", "4j", 0, 0.3477, 0.5], ["O", "8o", 0.2593, 0, 0.2587]], "relaxed_in": "r²SCAN+U (U = 1.7 eV on Mn)", "starting_structure": "a guess, made by putting other elements into another crystal's structure, and relaxing or resizing it with learned potentials"}, "values": {"lines_allowed_by_symmetry": 18, "strongest_line_cm-1": null, "strongest_line_percent_of_area": null, "strongest_line_efficiency_1e-9_per_cm_per_sr": null, "total_efficiency_1e-9_per_cm_per_sr": null, "lines": [{"frequency_cm-1": 95, "symmetry": "B3g", "kinetic_energy_and_motion": "Ba 99%"}, {"frequency_cm-1": 95, "symmetry": "B1g", "kinetic_energy_and_motion": "Ba 100%"}, {"frequency_cm-1": 106, "symmetry": "B3g", "kinetic_energy_and_motion": "Ba 98%"}, {"frequency_cm-1": 116, "symmetry": "B1g", "kinetic_energy_and_motion": "Ba 88%"}, {"frequency_cm-1": 130, "symmetry": "Ag", "kinetic_energy_and_motion": "Ba 100%"}, {"frequency_cm-1": 156, "symmetry": "Ag", "kinetic_energy_and_motion": "Ba 100%"}, {"frequency_cm-1": 160, "symmetry": "B3g", "kinetic_energy_and_motion": "O 97%"}, {"frequency_cm-1": 186, "symmetry": "B2g", "kinetic_energy_and_motion": "O 100%"}, {"frequency_cm-1": 188, "symmetry": "B1g", "kinetic_energy_and_motion": "O 88%"}, {"frequency_cm-1": 254, "symmetry": "B3g", "kinetic_energy_and_motion": "O 100%"}, {"frequency_cm-1": 254, "symmetry": "B1g", "kinetic_energy_and_motion": "O 100%"}, {"frequency_cm-1": 363, "symmetry": "B3g", "kinetic_energy_and_motion": "O 100%"}, {"frequency_cm-1": 363, "symmetry": "B1g", "kinetic_energy_and_motion": "O 100%"}, {"frequency_cm-1": 402, "symmetry": "Ag", "kinetic_energy_and_motion": "O 100%"}, {"frequency_cm-1": 449, "symmetry": "B2g", "kinetic_energy_and_motion": "O 100%; stretches Ru–O and Mn–O"}, {"frequency_cm-1": 460, "symmetry": "Ag", "kinetic_energy_and_motion": "O 100%; stretches Mn–O"}, {"frequency_cm-1": 521, "symmetry": "Ag", "kinetic_energy_and_motion": "O 100%; stretches Ru–O"}, {"frequency_cm-1": 684, "symmetry": "Ag", "kinetic_energy_and_motion": "O 100%; stretches Ru–O and Mn–O"}], "optical_modes_by_where_symmetry_allows_them": {"Raman": "6Ag + 5B1g + 2B2g + 5B3g", "infrared": "7B1u + 6B2u + 7B3u", "neither Raman nor infrared": "Au"}}, "ground_state": {"method": "r²SCAN+U", "program": "dft", "energy_above_hull_meV_per_atom": 0, "magnetic_order": "antiferromagnetic", "kind_of_order_is_decided_in_this_method": false}, "notes_on_the_results": {"notes": ["The lines' areas aren't calculated. The DFT code gives a magnet's only in a GGA, and in PBEsol without a U this one has no gap, or almost none.", "Its harmonic spectrum, by frozen waves, has a mode of 117i cm⁻¹ at q = (0, 0, 1/2), so the crystal may distort at 0 K, and all of this is for the undistorted structure.", "The remaining notes are on the crystal's structure and ground state.", "The magnetic order is undecided, since the lowest states are too close to rank with confidence.", "The crystal has moments on Ru, which has no U, and in our tests on such compounds the gap in r²SCAN+U was typically a third of HSE06's.", "The ground state leaves out spin–orbit coupling, which is strong on Ru, and can change or remove the moments, and with them the order and any gap."]}, "run_times": {"this_property": ["r²SCAN+U finite-difference Γ-point phonons with their ground state (28 atoms, 60 k-points, spin-polarised): 6.3 min on 16 vCPUs (AMD EPYC).", "PBEsol single point (28 atoms, 24 k-points, spin-polarised): 32 s on 4 vCPUs (Intel Xeon).", "Together these used 1.7 vCPU-hours."]}}